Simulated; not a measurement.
{"material": "amorphous SiO₂/largely crystalline HfO₂ with an oxide layer of Na", "family": "dipole layers between amorphous silica and largely crystalline hafnia", "design": {"dopant": "Na", "codopant": null, "share": 50}, "added_cations_1e14_per_cm2": {"Na": 7.26}, "method": "Learned potentials made this structure. NEP89 quenched the two films, and PET-MAD relaxed them, and then, with every mass set to 25 u, melted the middle of the stack at 5000 K, held it at 3200 K for 4.5 ps, cooled it to 1400 K in 9 ps and then to 100 K, and relaxed it. r²SCAN at 500 eV (PAW, Γ point, dipole correction) then relaxed it for up to 12 steps, towards 0.12 eV/Å. Atoms tagged 0 stayed where the potentials put them, and those tagged 2 moved as one body. The undoped stacks' and crystalline oxides' values were calculated beforehand in the DFT code, with the same PAW files. A threshold shift is the vacuum step of a blank, which is the same stack with a layer of HfO₂, less this stack's.", "check_against_measurements": "This method missed its check: for six elements, differences between mean shifts were 0.32 V off, where 0.25 was allowed and predicting no change gives 0.44. That supports a large change's direction, and not its size. The other quantities are unchecked. No measured shift was compared for Na.", "limits": "There is no silicon channel, gate metal or fixed charge, and the layer was put at the interface by hand. The potentials have no explicit long-range electrostatics. PET-MAD's energies favour large dipoles more than r²SCAN's do, so it probably exaggerates differences between layers. The slab's free faces can set its gap. The melt's height is fixed by an assumed volume for each oxide, which the added thickness mostly repeats.", "note": "This is one small glass. Its step scatters from glass to glass by 0.6 to 1.2 V, depending on the layer, so only the mean of many is a prediction. A state's shares are as the DFT code divides it among the atoms, and another division would give other shares.", "zero_of_the_shifts": "The blank only adds HfO₂ to HfO₂, which should shift nothing, yet its vacuum step lies 0.26 ± 0.05 V from that of the stack with no layer, for an unknown cause. So the zero of these shifts is unsure by about that much, and those from the blank were mostly more negative than the measured ones.", "threshold_shift_of_all_cells_V": {"mean": -1.595, "standard_error": 0.097, "cells": 127, "mean_from_the_stack_with_no_layer": -1.33}, "r2SCAN": {"vacuum_step_hafnia_less_silica_eV": 0.145, "slab_gap_eV": 3.94, "highest_filled_state_shares": {"O": 0.95, "Si": 0.0, "Hf": 0.05, "Na": 0.0}, "lowest_empty_state_shares": {"O": 0.66, "Si": 0.2, "Hf": 0.06, "Na": 0.08}, "threshold_shift_V": -1.82, "largest_force_left_eV_per_angstrom": 0.095, "dopants": {"Na": {"effective_coordination_number": 4.41, "oxygen_bond_angstrom": 2.323, "share_of_its_oxygens_on_Si": 0.29, "share_of_its_oxygens_on_Hf": 0.86}}, "Si_O_Si_bridges": 44, "oxygens_on_one_Si": 8, "O_O_bonds": 0}, "structure_from_the_learned_potentials": {"cell_angstrom": [10.5, 10.5, 28.0], "elements": "O O O Si O O O Si Si Si O O O O Si O O O O O O O O O O Si Si O O O Si Si O Si O O Si O O O Si Si Si O Si O O Si O O O O O O O O Si O Si O O Si Si O Si O Si Si O Si O O O Hf O O Hf O O Hf O O O Hf O O Hf Hf Hf O O Hf Hf O O O Hf Hf O O O O O O O Hf O Hf Hf Hf O O O O O O O Hf O O Hf O O Hf O Hf O O O Hf Hf O Hf O O O O O O O O Hf Hf O Na Na Na Na Na O O O Na Na Na O", "tags": "100111011010110110000010100110101110001000001010011100100010110000110111221221111112122221112211212222122111121212221111221121111111212112222121111111111111", "positions_angstrom": [[7.043, 10.414, 11.806], [8.244, 7.063, 5.033], [1.873, 1.411, 6.852], [2.09, 0.185, 13.685], [5.511, 3.981, 12.933], [2.344, 6.252, 10.009], [1.326, 9.439, 7.121], [6.599, 6.257, 10.432], [9.751, 2.554, 9.535], [7.905, 9.722, 8.328], [7.495, 2.528, 12.103], [9.821, 8.393, 6.311], [6.828, 7.735, 11.081], [0.722, 9.814, 13.564], [4.308, 3.884, 6.241], [1.427, 6.644, 13.819], [5.784, 3.221, 10.175], [9.495, 9.501, 8.658], [7.973, 9.884, 5.118], [5.726, 4.216, 5.518], [7.394, 2.097, 5.385], [3.8, 10.243, 7.346], [9.34, 0.705, 12.549], [7.485, 3.846, 7.434], [7.357, 6.03, 9.029], [7.238, 3.66, 5.822], [0.405, 1.994, 6.601], [0.374, 2.608, 10.624], [7.2, 5.121, 11.422], [1.698, 5.361, 7.588], [3.156, 9.45, 11.162], [2.68, 9.256, 7.969], [3.375, 3.899, 10.247], [2.799, 6.924, 13.051], [8.599, 1.442, 10.054], [7.784, 0.582, 7.448], [1.443, 4.853, 6.058], [3.001, 4.612, 5.547], [1.72, 1.718, 14.184], [8.394, 4.509, 5.043], [8.338, 4.94, 8.292], [3.43, 1.327, 7.242], [1.965, 6.646, 8.527], [0.536, 7.417, 8.584], [6.349, 9.282, 10.889], [4.382, 4.26, 7.845], [9.136, 4.088, 9.391], [0.031, 8.687, 7.714], [7.431, 8.528, 7.29], [2.553, 9.61, 9.626], [2.674, 0.221, 12.081], [4.761, 9.4, 11.083], [0.649, 3.451, 5.965], [0.347, 5.81, 5.254], [6.759, 9.729, 9.416], [4.195, 2.248, 6.154], [9.213, 5.822, 5.569], [9.158, 5.789, 7.196], [6.451, 3.68, 11.666], [9.852, 1.128, 5.721], [2.706, 8.126, 11.969], [9.629, 10.106, 13.777], [8.248, 0.815, 5.894], [3.086, 7.684, 7.908], [8.273, 8.459, 5.874], [10.147, 2.132, 7.997], [3.534, 5.443, 10.71], [4.474, 3.325, 9.192], [3.798, 1.894, 8.714], [8.122, 1.123, 11.576], [3.255, 5.564, 12.266], [4.984, 6.027, 10.277], [9.105, 1.06, 20.691], [5.182, 9.896, 21.392], [9.188, 5.779, 14.749], [3.908, 2.754, 22.59], [5.381, 6.217, 21.079], [10.356, 5.197, 18.192], [9.495, 7.869, 20.238], [1.57, 4.375, 18.817], [1.726, 6.464, 19.465], [2.677, 3.064, 17.496], [9.369, 0.448, 15.12], [2.801, 7.779, 22.336], [8.794, 8.723, 13.692], [1.013, 4.43, 20.896], [5.275, 2.684, 21.049], [7.735, 1.017, 22.228], [0.344, 6.426, 20.879], [2.708, 9.284, 18.653], [0.977, 4.586, 15.752], [1.292, 2.39, 16.116], [2.561, 4.432, 22.199], [3.362, 9.734, 22.784], [8.915, 3.856, 20.432], [7.097, 7.006, 20.001], [10.443, 2.628, 21.156], [5.892, 0.718, 18.37], [5.981, 8.165, 21.881], [6.83, 6.004, 22.577], [3.768, 4.337, 20.554], [6.296, 4.402, 20.672], [2.15, 7.736, 16.692], [8.695, 9.538, 22.19], [1.107, 8.374, 21.426], [2.34, 6.068, 15.636], [2.943, 5.512, 17.631], [2.958, 9.711, 16.706], [4.564, 4.206, 17.536], [7.956, 7.638, 21.751], [5.894, 9.371, 19.291], [9.104, 2.687, 22.709], [4.534, 0.392, 17.014], [1.43, 2.762, 22.762], [1.532, 6.188, 22.64], [1.085, 0.771, 21.221], [3.758, 4.612, 15.479], [6.47, 7.69, 18.118], [5.129, 6.042, 18.759], [4.711, 8.025, 17.143], [10.193, 9.867, 20.628], [3.835, 7.807, 20.678], [10.064, 10.042, 18.662], [5.433, 5.209, 14.548], [6.119, 0.074, 22.967], [8.273, 7.461, 15.366], [7.335, 8.922, 16.707], [0.699, 2.622, 19.205], [7.63, 0.944, 17.613], [3.34, 7.393, 18.592], [9.551, 4.782, 16.411], [3.155, 9.909, 14.601], [7.867, 4.33, 22.075], [9.846, 2.811, 16.487], [6.398, 0.955, 20.663], [9.822, 8.417, 16.239], [5.295, 2.677, 18.769], [6.629, 2.769, 22.558], [9.26, 6.063, 22.087], [3.785, 0.957, 20.714], [3.986, 6.045, 22.598], [9.062, 10.12, 16.914], [2.661, 1.153, 22.36], [7.961, 6.341, 17.147], [0.197, 7.737, 18.096], [2.298, 1.801, 10.498], [9.952, 6.916, 12.822], [9.068, 2.223, 18.63], [5.264, 8.741, 14.915], [6.503, 6.854, 14.543], [6.097, 4.389, 16.269], [3.874, 6.913, 14.279], [0.114, 2.723, 12.799], [7.74, 5.041, 19.0], [2.216, 0.986, 19.024], [1.476, 0.547, 16.751]]}, "structure_after_r2SCAN": {"cell_angstrom": [10.5, 10.5, 28.0], "elements": "O O O Si O O O Si Si Si O O O O Si O O O O O O O O O O Si Si O O O Si Si O Si O O Si O O O Si Si Si O Si O O Si O O O O O O O O Si O Si O O Si Si O Si O Si Si O Si O O O Hf O O Hf O O Hf O O O Hf O O Hf Hf Hf O O Hf Hf O O O Hf Hf O O O O O O O Hf O Hf Hf Hf O O O O O O O Hf O O Hf O O Hf O Hf O O O Hf Hf O Hf O O O O O O O O Hf Hf O Na Na Na Na Na O O O Na Na Na O", "tags": "100111011010110110000010100110101110001000001010011100100010110000110111221221111112122221112211212222122111121212221111221121111111212112222121111111111111", "positions_angstrom": [[6.872, 10.52, 11.733], [8.244, 7.063, 5.033], [1.873, 1.411, 6.852], [1.858, 0.104, 13.591], [5.423, 3.859, 12.853], [2.336, 6.221, 10.003], [1.326, 9.439, 7.121], [6.579, 6.287, 10.41], [9.721, 2.539, 9.531], [7.905, 9.722, 8.328], [7.572, 2.586, 12.054], [9.821, 8.393, 6.311], [6.76, 7.77, 11.052], [0.533, 9.662, 13.477], [4.308, 3.884, 6.241], [1.224, 6.454, 13.542], [5.815, 3.205, 10.132], [9.495, 9.501, 8.658], [7.973, 9.884, 5.118], [5.726, 4.216, 5.518], [7.394, 2.097, 5.385], [3.8, 10.243, 7.346], [9.254, 0.582, 12.409], [7.485, 3.846, 7.434], [7.396, 6.053, 9.037], [7.238, 3.66, 5.822], [0.405, 1.994, 6.601], [0.308, 2.587, 10.654], [7.131, 5.15, 11.424], [1.698, 5.361, 7.588], [3.057, 9.439, 11.127], [2.68, 9.256, 7.969], [3.41, 3.913, 10.251], [2.654, 6.905, 13.0], [8.534, 1.438, 9.978], [7.784, 0.582, 7.448], [1.443, 4.853, 6.058], [3.001, 4.612, 5.547], [1.446, 1.626, 14.062], [8.394, 4.509, 5.043], [8.338, 4.94, 8.292], [3.43, 1.327, 7.242], [1.965, 6.646, 8.527], [0.536, 7.417, 8.584], [6.257, 9.314, 10.858], [4.382, 4.26, 7.845], [9.131, 4.084, 9.383], [0.031, 8.687, 7.714], [7.431, 8.528, 7.29], [2.481, 9.595, 9.591], [2.51, 0.185, 12.018], [4.665, 9.405, 11.013], [0.649, 3.451, 5.965], [0.347, 5.81, 5.254], [6.738, 9.718, 9.389], [4.195, 2.248, 6.154], [9.213, 5.822, 5.569], [9.158, 5.789, 7.196], [6.441, 3.673, 11.64], [9.852, 1.128, 5.721], [2.628, 8.104, 11.916], [9.434, 9.967, 13.648], [8.248, 0.815, 5.894], [3.086, 7.684, 7.908], [8.273, 8.459, 5.874], [10.147, 2.132, 7.997], [3.573, 5.466, 10.685], [4.486, 3.316, 9.187], [3.798, 1.894, 8.714], [8.054, 1.127, 11.504], [3.402, 5.624, 12.256], [4.983, 6.05, 10.154], [8.651, 0.929, 20.524], [4.728, 9.766, 21.225], [8.906, 5.686, 14.564], [3.454, 2.623, 22.422], [4.927, 6.086, 20.912], [10.056, 5.07, 17.965], [9.048, 7.747, 20.056], [1.217, 4.219, 18.704], [1.33, 6.316, 19.343], [2.289, 2.924, 17.339], [9.095, 0.34, 14.954], [2.347, 7.649, 22.168], [8.567, 8.611, 13.508], [0.559, 4.299, 20.729], [4.821, 2.553, 20.882], [7.281, 0.886, 22.06], [-0.11, 6.295, 20.712], [2.317, 9.138, 18.493], [0.603, 4.403, 15.488], [0.916, 2.25, 15.991], [2.107, 4.302, 22.031], [2.908, 9.604, 22.617], [8.465, 3.737, 20.251], [6.657, 6.863, 19.827], [9.989, 2.497, 20.989], [5.5, 0.611, 18.225], [5.526, 8.034, 21.714], [6.376, 5.874, 22.409], [3.313, 4.206, 20.386], [5.841, 4.272, 20.505], [1.749, 7.58, 16.536], [8.241, 9.407, 22.022], [0.653, 8.244, 21.259], [1.958, 5.899, 15.48], [2.538, 5.363, 17.458], [2.592, 9.55, 16.557], [4.186, 4.094, 17.361], [7.502, 7.508, 21.583], [5.506, 9.24, 19.122], [8.65, 2.556, 22.542], [4.18, 0.227, 16.865], [0.976, 2.632, 22.594], [1.077, 6.057, 22.473], [0.631, 0.64, 21.054], [3.407, 4.489, 15.297], [6.073, 7.592, 17.963], [4.72, 5.889, 18.576], [4.322, 7.899, 17.01], [9.738, 9.736, 20.46], [3.381, 7.676, 20.51], [9.676, 9.938, 18.493], [5.097, 5.149, 14.407], [5.665, -0.057, 22.8], [7.963, 7.333, 15.198], [6.98, 8.776, 16.54], [0.278, 2.488, 19.035], [7.229, 0.804, 17.442], [2.916, 7.24, 18.438], [9.185, 4.65, 16.24], [2.934, 9.831, 14.484], [7.413, 4.2, 21.907], [9.464, 2.68, 16.361], [5.944, 0.825, 20.495], [9.471, 8.332, 16.075], [4.905, 2.571, 18.586], [6.175, 2.638, 22.39], [8.806, 5.932, 21.919], [3.331, 0.827, 20.546], [3.532, 5.914, 22.431], [8.696, 10.021, 16.746], [2.206, 1.022, 22.193], [7.674, 6.181, 16.946], [-0.2, 7.604, 17.931], [2.308, 1.983, 10.734], [9.708, 6.766, 12.692], [8.624, 2.139, 18.47], [5.038, 8.761, 14.92], [6.185, 6.777, 14.357], [5.745, 4.336, 16.121], [3.567, 6.904, 14.334], [-0.204, 2.759, 12.829], [7.23, 4.885, 18.797], [1.692, 0.768, 18.878], [1.117, 0.391, 16.575]]}, "run_times": ["melt and quench of 2 cells with the learned potential PET-MAD, 64 runs (156 atoms): 2,113 to 5,849 s each on 4 vCPUs (AMD EPYC, Intel Xeon).", "r²SCAN relaxation, 127 runs (156 atoms): 108 to 734 s each on 16 vCPUs (AMD EPYC, Intel Xeon).", "HSE06 single point, 4 runs (156 atoms): 373 to 751 s each on 16 vCPUs (AMD EPYC, Intel Xeon)."]}